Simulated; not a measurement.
{"formula": "La2Zr2O7", "space_group": "Fd-3m", "property": "the elastic constants, and the bulk, shear and Young's moduli", "method": {"name": "small strains, starting from the crystal as relaxed in RPBE", "program": "our DFT code", "run_in": "RPBE", "as_run": ["Our DFT code strained the relaxed crystal, in RPBE."], "in_general": "The cell is strained slightly along each independent direction, its atoms are relaxed, and the elastic constants are read from the stresses, in the ground state's own method and magnetic order. The moduli are Hill's means for a dense polycrystal at 0 K. They say how a perfect crystal gives at first, and nothing of when it yields or breaks. Our DFT code, VASP or ABINIT gives the forces and stresses, and our own scripts fit the constants to them. Outside our DFT code they also relax the atoms, and they correct VASP's stress for its cutoff."}, "notes": ["Our DFT code strained the relaxed crystal, in RPBE."], "values": {"bulk_modulus_in_GPa": 146, "shear_modulus_in_GPa": 79, "Young's_modulus_in_GPa": 200}, "structure": {"origin_choice": 2, "cell": {"a": 10.941}, "sites": [["La", "16c", 0, 0, 0], ["Zr", "16d", 0.5, 0.5, 0.5], ["O", "8a", 0.125, 0.125, 0.125], ["O", "48f", 0.419, 0.125, 0.125]], "relaxed_in": "RPBE", "starting_structure": "a measured one from the Crystallography Open Database"}, "notes_on_the_results": {"notes": ["Elastic constants in GPa (atoms relaxed under strains of about 1%): C₁₁ = 251, C₁₂ = 94.0, C₄₄ = 79.0.", "A polycrystal, by Hill's mean: bulk modulus 146 GPa, shear modulus 78.7 GPa, Young's modulus 200 GPa, Poisson's ratio 0.27."]}, "run_times": {"this_calculation": ["Our DFT code, RPBE relaxation in a fixed cell for the elastic constants, 2 runs (22 atoms, 4×4×4 k-mesh, 3 steps): 9 to 12 s each on 16 vCPUs."]}}